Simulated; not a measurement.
{"material": "amorphous SiO₂/largely crystalline HfO₂ with an oxide layer of 50% Tb and 50% Zr", "family": "dipole layers between amorphous silica and largely crystalline hafnia", "design": {"dopant": "Zr", "codopant": "Tb", "share": 50}, "added_cations_1e14_per_cm2": {"Tb": 3.63, "Zr": 3.63}, "method": "Learned potentials made this structure. NEP89 quenched the two films, and PET-MAD relaxed them, and then, with every mass set to 25 u, melted the middle of the stack at 5000 K, held it at 3200 K for 4.5 ps, cooled it to 1400 K in 9 ps and then to 100 K, and relaxed it. r²SCAN in our DFT code at 500 eV (PAW, Γ point, dipole correction) then relaxed it for up to 12 steps, towards 0.12 eV/Å. Atoms tagged 0 stayed where the potentials put them, and those tagged 2 moved as one body. The undoped stacks' and crystalline oxides' values were calculated beforehand in our DFT code, with the same PAW files. A threshold shift is the vacuum step of a blank, which is the same stack with a layer of HfO₂, less this stack's. The learned potential is poor for open 4f shells, so it melted Y in place of Tb, and only the DFT relaxation tells the two apart. There Tb is trivalent, with its 4f electrons held in the core, so their levels are left out of the gap.", "check_against_measurements": "This method missed its check: for six elements, differences between mean shifts were 0.32 V off, where 0.25 was allowed and predicting no change gives 0.44. That supports a large change's direction, and not its size. The other quantities are unchecked. No measured shift was compared for Tb. No measured shift was compared for Zr.", "limits": "There is no silicon channel, gate metal or fixed charge, and the layer was put at the interface by hand. The potentials have no explicit long-range electrostatics. PET-MAD's energies favour large dipoles more than r²SCAN's do, so it probably exaggerates differences between layers. The slab's free faces can set its gap. The melt's height is fixed by an assumed volume for each oxide, which the added thickness mostly repeats.", "note": "This is one small glass. Its step scatters from glass to glass by 0.6 to 1.2 V, depending on the layer, so only the mean of many is a prediction. A state's shares are as our DFT code divides it among the atoms, and another division would give other shares.", "caution": "Some of these results are doubtful; see the notes after them.", "zero_of_the_shifts": "The blank only adds HfO₂ to HfO₂, which should shift nothing, yet its vacuum step lies 0.26 ± 0.05 V from that of the stack with no layer, for an unknown cause. So the zero of these shifts is unsure by about that much, and those from the blank were mostly more negative than the measured ones.", "threshold_shift_of_all_cells_V": {"mean": -0.348, "standard_error": 0.06, "cells": 125, "mean_from_the_stack_with_no_layer": -0.085}, "r2SCAN": {"vacuum_step_hafnia_less_silica_eV": -1.041, "slab_gap_eV": 4.041, "highest_filled_state_shares": {"Si": 0.0, "O": 0.95, "Hf": 0.05, "Zr": 0.0, "Tb": 0.0}, "lowest_empty_state_shares": {"Si": 0.01, "O": 0.39, "Hf": 0.11, "Zr": 0.46, "Tb": 0.03}, "threshold_shift_V": -0.355, "largest_force_left_eV_per_angstrom": 0.047, "dopants": {"Tb": {"effective_coordination_number": 5.18, "oxygen_bond_angstrom": 2.268, "share_of_its_oxygens_on_Si": 0.45, "share_of_its_oxygens_on_Hf": 0.6}, "Zr": {"effective_coordination_number": 5.55, "oxygen_bond_angstrom": 2.097, "share_of_its_oxygens_on_Si": 0.38, "share_of_its_oxygens_on_Hf": 0.67}}, "Si_O_Si_bridges": 41, "oxygens_on_one_Si": 14, "O_O_bonds": 0}, "structure_from_the_learned_potentials": {"cell_angstrom": [10.5, 10.5, 29.0], "elements": "Si O O Si O O O O O O O O O O Si O O O O Si O Si O Si O O O Si O O Si O Si Si O O O O O Si O O Si Si Si Si Si O O O O O O Si Si O O O Si Si Si Si O O O O O O Si Si O O O O Hf O O Hf Hf O O Hf O O O O O Hf Hf O O Hf Hf O O Hf O O O O O Hf O O O Hf Hf Hf O O Hf O O O Hf O O O O O O O O Hf O Hf Hf Hf Hf O O O O O O O O Hf Hf Hf Hf O O O Zr O O O O O Tb Zr O O Zr O O O Tb O O O O Zr Tb Tb", "tags": "1001111100110100100000001010110110011001000101000001100100111100111110012212212222211111122211212111212122211212122211221122112121112212122211111111111111111111111111", "positions_angstrom": [[5.719, 5.019, 9.818], [6.033, 1.217, 6.296], [3.886, 8.082, 8.612], [3.11, 3.62, 10.879], [1.422, 0.336, 11.897], [0.776, 6.401, 11.916], [10.017, 0.359, 10.032], [6.824, 3.879, 9.597], [4.447, 2.524, 8.022], [1.002, 2.716, 5.259], [0.363, 4.973, 14.246], [7.232, 1.543, 10.705], [8.086, 0.843, 7.982], [1.606, 7.521, 9.773], [3.244, 1.565, 8.552], [6.092, 9.52, 7.828], [2.818, 3.301, 12.48], [9.304, 9.105, 8.031], [6.905, 5.936, 6.024], [1.547, 9.244, 5.863], [5.449, 5.414, 8.275], [9.769, 4.477, 8.492], [0.288, 3.91, 7.391], [2.596, 6.413, 5.986], [6.655, 9.95, 12.443], [10.462, 9.365, 5.584], [7.826, 9.598, 10.104], [6.982, 0.121, 6.998], [9.01, 1.105, 15.471], [2.185, 4.844, 10.382], [2.14, 1.703, 5.874], [8.309, 3.806, 11.75], [4.008, 7.317, 14.419], [4.805, 9.402, 8.799], [7.857, 9.764, 5.93], [9.184, 3.181, 9.328], [0.394, 7.969, 14.055], [8.753, 5.523, 7.801], [1.642, 5.239, 5.388], [8.812, 1.471, 13.838], [5.622, 3.816, 6.123], [9.032, 7.354, 5.967], [8.516, 5.862, 6.237], [6.733, 10.493, 10.887], [4.952, 2.414, 6.472], [10.439, 10.389, 11.572], [9.152, 8.893, 6.395], [4.192, 6.049, 5.966], [2.104, 0.169, 5.322], [2.278, 7.878, 5.281], [9.487, 4.816, 5.376], [2.894, 2.212, 10.026], [10.173, 8.78, 11.639], [5.515, 5.344, 6.639], [2.284, 7.912, 8.363], [5.316, 9.896, 10.294], [2.138, 6.531, 7.541], [2.01, 1.713, 7.51], [8.867, 10.287, 9.036], [10.338, 7.516, 12.625], [1.144, 6.068, 10.382], [7.923, 3.05, 10.379], [3.814, 0.082, 8.39], [1.738, 9.137, 7.466], [10.388, 5.486, 9.596], [9.396, 0.458, 12.731], [6.128, 6.312, 10.671], [3.259, 6.184, 13.579], [6.301, 0.196, 13.91], [0.465, 4.179, 5.801], [3.65, 2.209, 5.524], [5.095, 8.095, 13.563], [7.343, 10.105, 23.675], [2.095, 3.094, 23.692], [3.788, 6.06, 17.49], [2.095, 10.098, 23.68], [4.538, 6.591, 23.741], [2.506, 8.21, 19.528], [5.968, 3.094, 22.201], [9.782, 3.098, 23.738], [7.342, 3.101, 23.668], [0.722, 10.099, 22.208], [9.784, 6.601, 23.732], [3.224, 6.268, 19.457], [8.94, 9.01, 18.793], [8.891, 6.763, 12.818], [9.909, 7.147, 16.524], [2.087, 1.378, 19.581], [0.006, 5.186, 16.251], [2.095, 6.601, 23.691], [4.539, 3.089, 23.736], [0.724, 3.1, 22.217], [1.733, 4.867, 19.551], [4.201, 4.223, 15.349], [10.108, 4.848, 21.923], [7.128, 8.254, 19.527], [2.131, 8.346, 21.728], [1.519, 10.019, 19.973], [6.068, 10.006, 20.048], [1.386, 8.109, 17.892], [7.379, 8.348, 21.723], [2.406, 4.54, 14.266], [10.106, 8.35, 21.917], [6.754, 8.727, 17.576], [2.134, 4.851, 21.735], [8.637, 8.349, 23.305], [3.387, 1.341, 23.314], [5.894, 1.261, 19.148], [6.315, 3.06, 16.311], [7.381, 4.856, 21.719], [8.253, 2.86, 16.834], [4.538, 10.091, 23.739], [2.049, 5.692, 16.096], [9.784, 10.099, 23.731], [8.634, 1.349, 23.302], [7.378, 1.349, 21.717], [8.398, 4.664, 15.606], [2.994, 4.19, 18.106], [10.107, 1.352, 21.918], [4.851, 1.342, 21.917], [3.948, 1.78, 19.321], [5.976, 6.693, 20.114], [4.856, 4.845, 21.926], [3.387, 8.341, 23.314], [6.143, 3.122, 20.004], [6.903, 4.945, 19.457], [8.634, 4.848, 23.305], [10.053, 7.293, 18.569], [5.969, 10.095, 22.206], [10.318, 3.137, 16.647], [5.09, 0.74, 17.348], [8.221, 3.963, 18.382], [2.131, 1.354, 21.729], [4.855, 8.342, 21.923], [0.284, 5.316, 18.257], [7.344, 6.6, 23.684], [10.338, 9.982, 16.711], [0.725, 6.599, 22.214], [5.974, 6.595, 22.211], [3.39, 4.842, 23.319], [0.675, 1.365, 16.05], [8.319, 6.525, 19.271], [5.675, 5.315, 17.739], [2.183, 2.531, 15.087], [6.11, 4.92, 15.578], [7.746, 1.116, 17.934], [9.597, 2.842, 13.798], [4.582, 4.194, 10.646], [0.871, 6.826, 20.123], [4.893, 6.748, 15.741], [4.962, 9.296, 16.42], [8.295, 9.965, 16.939], [6.916, 9.853, 15.186], [6.785, 5.398, 13.712], [8.798, 4.704, 13.451], [7.188, 1.566, 13.732], [1.516, 10.481, 14.852], [1.033, 3.029, 20.066], [6.701, 7.278, 12.404], [4.738, 0.49, 14.162], [3.085, 8.378, 15.278], [1.939, 1.322, 17.558], [3.974, 8.169, 18.083], [1.065, 8.603, 15.777], [2.728, 1.092, 13.366], [3.84, 2.544, 16.837]]}, "structure_after_r2SCAN": {"cell_angstrom": [10.5, 10.5, 29.0], "elements": "Si O O Si O O O O O O O O O O Si O O O O Si O Si O Si O O O Si O O Si O Si Si O O O O O Si O O Si Si Si Si Si O O O O O O Si Si O O O Si Si Si Si O O O O O O Si Si O O O O Hf O O Hf Hf O O Hf O O O O O Hf Hf O O Hf Hf O O Hf O O O O O Hf O O O Hf Hf Hf O O Hf O O O Hf O O O O O O O O Hf O Hf Hf Hf Hf O O O O O O O O Hf Hf Hf Hf O O O Zr O O O O O Tb Zr O O Zr O O O Tb O O O O Zr Tb Tb", "tags": "1001111100110100100000001010110110011001000101000001100100111100111110012212212222211111122211212111212122211212122211221122112121112212122211111111111111111111111111", "positions_angstrom": [[5.768, 4.965, 9.786], [6.033, 1.217, 6.296], [3.886, 8.082, 8.612], [3.15, 3.616, 10.823], [1.484, 0.196, 11.8], [0.894, 6.336, 11.877], [10.029, 0.339, 10.002], [6.82, 3.79, 9.496], [4.447, 2.524, 8.022], [1.002, 2.716, 5.259], [0.445, 4.899, 14.132], [7.242, 1.502, 10.648], [8.086, 0.843, 7.982], [1.611, 7.512, 9.762], [3.244, 1.565, 8.552], [6.092, 9.52, 7.828], [2.838, 3.283, 12.4], [9.304, 9.105, 8.031], [6.905, 5.936, 6.024], [1.547, 9.244, 5.863], [5.449, 5.414, 8.275], [9.769, 4.477, 8.492], [0.288, 3.91, 7.391], [2.596, 6.413, 5.986], [6.711, 9.925, 12.387], [10.462, 9.365, 5.584], [7.83, 9.557, 10.064], [6.982, 0.121, 6.998], [9.112, 1.041, 15.355], [2.247, 4.82, 10.245], [2.14, 1.703, 5.874], [8.29, 3.749, 11.681], [4.102, 7.226, 14.281], [4.805, 9.402, 8.799], [7.857, 9.764, 5.93], [9.202, 3.157, 9.288], [0.464, 7.939, 13.943], [8.753, 5.523, 7.801], [1.642, 5.239, 5.388], [8.906, 1.404, 13.736], [5.622, 3.816, 6.123], [9.032, 7.354, 5.967], [8.516, 5.862, 6.237], [6.752, 10.46, 10.844], [4.952, 2.414, 6.472], [10.487, 10.288, 11.5], [9.152, 8.893, 6.395], [4.192, 6.049, 5.966], [2.104, 0.169, 5.322], [2.278, 7.878, 5.281], [9.487, 4.816, 5.376], [2.919, 2.181, 10.03], [10.191, 8.683, 11.521], [5.515, 5.344, 6.639], [2.284, 7.912, 8.363], [5.314, 9.886, 10.291], [2.138, 6.531, 7.541], [2.01, 1.713, 7.51], [8.868, 10.284, 9.023], [10.416, 7.447, 12.534], [1.197, 6.032, 10.328], [7.926, 3.0, 10.311], [3.814, 0.082, 8.39], [1.738, 9.137, 7.466], [10.394, 5.466, 9.606], [9.454, 0.332, 12.671], [6.241, 6.243, 10.615], [3.372, 6.094, 13.43], [6.401, 0.175, 13.843], [0.465, 4.179, 5.801], [3.65, 2.209, 5.524], [5.183, 8.066, 13.479], [7.496, 10.006, 23.494], [2.248, 2.995, 23.512], [3.914, 5.951, 17.344], [2.248, 10.0, 23.499], [4.692, 6.492, 23.56], [2.644, 8.116, 19.358], [6.12, 2.995, 22.02], [9.936, 2.999, 23.558], [7.496, 3.002, 23.488], [0.875, 10.0, 22.028], [9.937, 6.502, 23.551], [3.341, 6.169, 19.286], [9.057, 8.935, 18.658], [8.994, 6.668, 12.731], [9.998, 7.071, 16.399], [2.217, 1.279, 19.412], [0.084, 5.109, 16.132], [2.248, 6.502, 23.51], [4.692, 2.99, 23.555], [0.878, 3.001, 22.037], [1.858, 4.762, 19.377], [4.299, 4.152, 15.235], [10.261, 4.75, 21.742], [7.244, 8.151, 19.349], [2.284, 8.248, 21.548], [1.651, 9.92, 19.801], [6.198, 9.899, 19.875], [1.51, 8.027, 17.733], [7.532, 8.249, 21.543], [2.494, 4.479, 14.172], [10.259, 8.251, 21.736], [6.903, 8.589, 17.386], [2.287, 4.752, 21.555], [8.79, 8.25, 23.125], [3.54, 1.242, 23.133], [6.031, 1.16, 19.0], [6.422, 2.968, 16.204], [7.534, 4.758, 21.539], [8.36, 2.765, 16.72], [4.691, 9.992, 23.558], [2.136, 5.603, 15.966], [9.937, 10.0, 23.551], [8.787, 1.25, 23.122], [7.531, 1.251, 21.536], [8.491, 4.569, 15.484], [3.122, 4.084, 17.945], [10.26, 1.253, 21.738], [5.004, 1.243, 21.736], [4.076, 1.667, 19.149], [6.099, 6.592, 19.941], [5.01, 4.746, 21.745], [3.54, 8.242, 23.134], [6.273, 3.029, 19.829], [7.042, 4.848, 19.3], [8.788, 4.75, 23.125], [10.173, 7.218, 18.438], [6.122, 9.996, 22.025], [10.424, 3.055, 16.508], [5.245, 0.614, 17.211], [8.382, 3.872, 18.256], [2.284, 1.255, 21.548], [5.008, 8.244, 21.742], [0.399, 5.238, 18.115], [7.497, 6.501, 23.504], [10.461, 9.919, 16.572], [0.878, 6.501, 22.033], [6.126, 6.496, 22.03], [3.543, 4.743, 23.138], [0.791, 1.3, 15.901], [8.451, 6.436, 19.125], [5.815, 5.238, 17.586], [2.287, 2.456, 14.94], [6.215, 4.835, 15.454], [7.877, 1.027, 17.808], [9.719, 2.754, 13.636], [4.635, 4.167, 10.638], [1.009, 6.742, 19.958], [5.0, 6.648, 15.589], [5.091, 9.189, 16.24], [8.42, 9.874, 16.811], [7.052, 9.79, 15.055], [6.891, 5.368, 13.615], [8.895, 4.626, 13.352], [7.282, 1.544, 13.646], [1.668, 10.405, 14.733], [1.173, 2.929, 19.892], [6.823, 7.246, 12.328], [4.843, 0.457, 14.133], [3.168, 8.254, 15.154], [2.055, 1.241, 17.397], [4.112, 8.07, 17.93], [1.176, 8.53, 15.661], [2.833, 1.014, 13.226], [3.981, 2.412, 16.672]]}, "notes_on_the_results": {"known_limit": "Where our DFT code holds a lanthanide's 4f shell in the core, it uses pslibrary's PAW files with an added f projector. That projector was set by agreement with VASP, so a repeat in VASP isn't wholly independent. "}, "run_times": ["melt and quench of 2 cells with the learned potential PET-MAD, 64 runs (166 atoms): 2,493 to 5,575 s each on 4 vCPUs (AMD EPYC, Intel Xeon).", "r²SCAN relaxation in our DFT code, 127 runs (166 atoms): 112 to 939 s each on 16 vCPUs (AMD EPYC, Intel Xeon).", "HSE06 single point in our DFT code, 4 runs (166 atoms): 434 to 899 s each on 16 vCPUs (AMD EPYC, Intel Xeon)."]}